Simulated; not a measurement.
{"material": "PbTiO₃/KNbO₃ on NdScO₃(001)", "family": "junctions of perovskite oxides", "design": {"substrate": "NdScO3", "face": "001", "first": "PbTiO3", "second": "KNbO3"}, "junction": "PbTiO₃/KNbO₃ on NdScO₃(001)", "structure": "perovskite", "substrate": "NdScO₃", "face": "(001)", "method": {"program": "dft", "version": "0.2.0 for most permittivities and relaxations of superlattices", "settings": "PAW at 520 eV. Each layer is relaxed in r²SCAN as a strained bulk crystal. Its band edges are those of a dielectric-dependent hybrid, which is PBE0 with its share of exact exchange set once to the inverse of the layer's electronic permittivity in r²SCAN. r²SCAN adds the shifts from a finer k-mesh and from spin–orbit coupling. The potentials at the atoms of an r²SCAN superlattice line up the two layers, whose middles are held while the interfaces relax, and the barriers are the mean of its two interfaces'."}, "check_against_measurements": {"summary": "The barrier for holes was compared with five measured junctions (Schafranek et al., 2011; Treske et al., 2015; Baniecki et al., 2017; Kim et al., 2019; Hoffmann et al., 2026), which are too few for a verdict. Two of the five are photoemission values that their authors think 0.3 and 0.4 eV too small, and two more junctions were left out since laboratories disagree. Its mean error was 0.58 eV in a value, more than the measured values' mean size of 0.34 eV, and 0.43 eV in a change between two junctions, which beats predicting no change (0.73 eV) only through one of the five. Two barriers calculated as 1.1 eV were measured as 0.16 and 0.30 eV, and one calculated as −0.54 eV as 0.15 eV. HSE06, which hadn't been chosen beforehand, did better on the same five, with 0.37 eV in a value and 0.16 eV in a change. The barrier for electrons did worse than predicting no change, with a mean error of 1.2 eV on six junctions, whose values were derived from valence offsets and gaps, or from tunnelling fits that their authors call underestimates (Kim et al., 2017 and 2019; Cho et al., 2021). Alloys and the gaps are unchecked.", "properties": {"barrier for holes": {"bar": "missed, with too few cases, an error in a change of 0.43 eV, against a bar of 0.35 and 0.73 for predicting no change, and an error in a value of 0.58 eV, against a bar of 0.17", "least_change_taken_as_resolved": "0.75 eV"}}, "failed": {"barrier for electrons": "an error in a change of 0.83 eV, against a bar of 0.13 and 0.27 for predicting no change"}}, "warnings": "An alloy is one small ordered cell, the interfaces are undoped, and the atoms don't vibrate. Whether a layer could be grown, or would relax its strain, separate or take another structure, is untested. Each bulk layer keeps a centre of inversion, so a ferroelectric is calculated unpolarised. The superlattice's free planes can polarise. In five junctions with a titanate, barring their moves in the plane changed the r²SCAN line-up by up to 0.05 eV. Relaxed in the DFT code's r²SCAN, eleven alloys' lattice constants lay from 0.1% below to 0.8% above the interpolated ones, so an alloy's strains can be out by that much. Two B cations in equal amounts are in rock-salt order, whose gap may be far from a random alloy's. The layers share an AO plane at one interface and a BO₂ plane at the other, and the barriers are the mean of the two. Those planes leave no charge even where the cations' valences differ, so any electron gas is left out.", "definitions": "The barrier for electrons is the second layer's conduction edge less the first's, and that for holes is the first's valence edge less the second's. Of the four methods, the last is the result, and the only one that the check against measurements speaks of. The substrate only sets the lattice in the plane. Strain is positive under tension, against a lattice that in an alloy is interpolated linearly between calculated ones.", "barriers_from_the_first_layer_into_the_second_eV": {"r²SCAN": {"electrons": -0.417, "holes": 0.611}, "HSE06": {"electrons": -0.663, "holes": 0.913}, "dielectric-dependent hybrid": {"electrons": -0.453, "holes": 0.997}, "that hybrid with spin–orbit coupling": {"electrons": -0.456, "holes": 0.985}}, "calculated_alignment": "staggered (type II)", "layers": [{"material": "PbTiO₃", "is_an_ordered_model_of_an_alloy": false, "strains_along_the_cell_vectors_in_the_plane_percent": [2.14, 2.14], "principal_strains_in_the_plane_percent": [2.14, 2.14], "strain_along_the_growth_percent": -1.74, "mean_bonds_A": {"Ti–O": 1.989}, "mean_B_O_B_angles_degrees": {"in the plane": 172.8, "across the plane": 170.5}, "electronic_permittivity_r2scan": 7.63, "share_of_exact_exchange": 0.131, "orbitals_of_the_edges_r2scan": {"valence": {"O 2p": 0.742, "Pb 6s": 0.257}, "conduction": {"Ti 3d": 0.994}}, "gap_eV": {"r²SCAN": 1.719, "HSE06": 2.54, "dielectric-dependent hybrid": 2.354, "that hybrid with spin–orbit coupling": 2.327}, "structure_before_relaxing_A": {"symbols": ["O", "O", "O", "O", "O", "O", "O", "O", "O", "O", "O", "O", "Ti", "Ti", "Ti", "Ti", "Pb", "Pb", "Pb", "Pb"], "cell": [[5.683, 0.0, 0.0], [0.0, 5.683, 0.0], [0.0, 0.0, 7.769717]], "positions": [[1.278675, 1.562825, -0.194235], [4.120175, 1.278675, 0.194235], [1.562825, 4.404325, -0.194235], [4.404325, 4.120175, 0.194235], [0.284161, 0.0, 1.942429], [2.557339, 2.8415, 1.942429], [1.278675, 1.562825, 4.079094], [4.120175, 1.278675, 3.690624], [1.562825, 4.404325, 4.079094], [4.404325, 4.120175, 3.690624], [-0.284161, 0.0, 5.827288], [3.125661, 2.8415, 5.827288], [0.0, 0.0, 0.0], [2.8415, 2.8415, 0.0], [0.0, 0.0, 3.884859], [2.8415, 2.8415, 3.884859], [2.8415, 0.0, 1.942429], [0.0, 2.8415, 1.942429], [2.8415, 0.0, 5.827288], [0.0, 2.8415, 5.827288]]}, "structure_after_relaxing_A": {"symbols": ["O", "O", "O", "O", "O", "O", "O", "O", "O", "O", "O", "O", "Ti", "Ti", "Ti", "Ti", "Pb", "Pb", "Pb", "Pb"], "cell": [[5.683, 0.0, 0.0], [0.0, 5.683, 0.0], [0.0, 0.0, 7.732173]], "positions": [[1.4203, 1.421208, 7.605908], [4.2618, 1.420292, 0.126265], [1.4212, 4.262708, 7.605908], [4.2627, 4.261792, 0.126265], [0.159781, -8.6e-05, 1.933043], [2.681719, 2.841414, 1.933043], [1.4203, 1.421208, 3.992351], [4.2618, 1.420292, 3.739822], [1.4212, 4.262708, 3.992351], [4.2627, 4.261792, 3.739822], [5.523219, 8.6e-05, 5.79913], [3.001281, 2.841586, 5.79913], [-0.0, 0.0, 0.0], [2.8415, 2.8415, 0.0], [-0.0, 0.0, 3.866086], [2.8415, 2.8415, 3.866086], [2.873132, 0.000164, 1.933043], [-0.031632, 2.841664, 1.933043], [2.809868, -0.000164, 5.79913], [0.031632, 2.841336, 5.79913]]}}, {"material": "KNbO₃", "is_an_ordered_model_of_an_alloy": false, "strains_along_the_cell_vectors_in_the_plane_percent": [0.55, 0.55], "principal_strains_in_the_plane_percent": [0.55, 0.55], "strain_along_the_growth_percent": -0.2, "mean_bonds_A": {"Nb–O": 2.004}, "mean_B_O_B_angles_degrees": {"in the plane": 180.0, "across the plane": 180.0}, "electronic_permittivity_r2scan": 5.76, "share_of_exact_exchange": 0.174, "orbitals_of_the_edges_r2scan": {"valence": {"O 2p": 1.0}, "conduction": {"Nb 4d": 1.0}}, "gap_eV": {"r²SCAN": 1.913, "HSE06": 2.79, "dielectric-dependent hybrid": 2.897, "that hybrid with spin–orbit coupling": 2.856}, "structure_before_relaxing_A": {"symbols": ["O", "O", "O", "O", "O", "O", "O", "O", "O", "O", "O", "O", "Nb", "Nb", "Nb", "Nb", "K", "K", "K", "K"], "cell": [[5.683, 0.0, 0.0], [0.0, 5.683, 0.0], [0.0, 0.0, 7.965814]], "positions": [[1.278675, 1.562825, -0.199174], [4.120175, 1.278675, 0.199174], [1.562825, 4.404325, -0.199174], [4.404325, 4.120175, 0.199174], [0.28411, 0.0, 1.991454], [2.55739, 2.8415, 1.991454], [1.278675, 1.562825, 4.182081], [4.120175, 1.278675, 3.783733], [1.562825, 4.404325, 4.182081], [4.404325, 4.120175, 3.783733], [-0.28411, 0.0, 5.974361], [3.12561, 2.8415, 5.974361], [0.0, 0.0, 0.0], [2.8415, 2.8415, 0.0], [0.0, 0.0, 3.982907], [2.8415, 2.8415, 3.982907], [2.8415, 0.0, 1.991454], [0.0, 2.8415, 1.991454], [2.8415, 0.0, 5.974361], [0.0, 2.8415, 5.974361]]}, "structure_after_relaxing_A": {"symbols": ["O", "O", "O", "O", "O", "O", "O", "O", "O", "O", "O", "O", "Nb", "Nb", "Nb", "Nb", "K", "K", "K", "K"], "cell": [[5.683, 0.0, 0.0], [0.0, 5.683, 0.0], [0.0, 0.0, 7.975807]], "positions": [[1.420755, 1.420757, 7.975786], [4.262255, 1.420743, 2.1e-05], [1.420745, 4.262257, 7.975786], [4.262245, 4.262243, 2.1e-05], [2.2e-05, 1.5e-05, 1.993952], [2.841478, 2.841515, 1.993952], [1.420755, 1.420757, 3.987924], [4.262255, 1.420743, 3.987883], [1.420745, 4.262257, 3.987924], [4.262245, 4.262243, 3.987883], [5.682978, -1.5e-05, 5.981855], [2.841522, 2.841485, 5.981855], [-0.0, -0.0, 0.0], [2.8415, 2.8415, 0.0], [-0.0, -0.0, 3.987904], [2.8415, 2.8415, 3.987904], [2.841485, -1e-06, 1.993952], [1.5e-05, 2.841499, 1.993952], [2.841515, 1e-06, 5.981855], [-1.5e-05, 2.841501, 5.981855]]}}], "superlattice": {"thicknesses_A": {"KNbO₃": 21.9, "PbTiO₃": 25.1}, "atoms_held": [1, 3, 6, 8, 11, 14, 17, 20, 23, 26, 29, 31, 34, 36, 39, 42, 45, 48, 51, 53, 56, 59, 63, 66, 70, 73, 76, 79, 82, 85, 89, 92, 95, 98, 102, 105, 108, 111, 115, 118], "structure_before_relaxing_A": {"symbols": ["O", "O", "O", "O", "O", "O", "O", "O", "O", "O", "O", "O", "O", "O", "O", "O", "O", "O", "O", "O", "O", "O", "O", "O", "O", "O", "O", "O", "O", "O", "O", "O", "O", "Nb", "Nb", "Nb", "Nb", "Nb", "Nb", "Nb", "Nb", "Nb", "Nb", "Nb", "K", "K", "K", "K", "K", "K", "K", "K", "K", "K", "K", "O", "O", "O", "O", "O", "O", "O", "O", "O", "O", "O", "O", "O", "O", "O", "O", "O", "O", "O", "O", "O", "O", "O", "O", "O", "O", "O", "O", "O", "O", "O", "O", "O", "O", "O", "O", "O", "O", "O", "Ti", "Ti", "Ti", "Ti", "Ti", "Ti", "Ti", "Ti", "Ti", "Ti", "Ti", "Ti", "Ti", "Pb", "Pb", "Pb", "Pb", "Pb", "Pb", "Pb", "Pb", "Pb", "Pb", "Pb", "Pb", "Pb"], "cell": [[5.683, 0.0, 0.0], [0.0, 5.683, 0.0], [0.0, 0.0, 47.063032]], "positions": [[1.420755, 1.420757, 47.06301], [1.420755, 1.420757, 7.975786], [1.420755, 1.420757, 15.951593], [4.262255, 1.420743, 7.975828], [4.262255, 1.420743, 15.951635], [1.420745, 4.262257, 47.06301], [1.420745, 4.262257, 7.975786], [1.420745, 4.262257, 15.951593], [4.262245, 4.262243, 7.975828], [4.262245, 4.262243, 15.951635], [2.2e-05, 1.5e-05, 1.993952], [2.2e-05, 1.5e-05, 9.969759], [2.2e-05, 1.5e-05, 17.945566], [2.841478, 2.841515, 1.993952], [2.841478, 2.841515, 9.969759], [2.841478, 2.841515, 17.945566], [1.420755, 1.420757, 3.987924], [1.420755, 1.420757, 11.963731], [1.420755, 1.420757, 19.939538], [4.262255, 1.420743, 3.987883], [4.262255, 1.420743, 11.96369], [4.262255, 1.420743, 19.939497], [1.420745, 4.262257, 3.987924], [1.420745, 4.262257, 11.963731], [1.420745, 4.262257, 19.939538], [4.262245, 4.262243, 3.987883], [4.262245, 4.262243, 11.96369], [4.262245, 4.262243, 19.939497], [5.682978, 5.682985, 5.981855], [5.682978, 5.682985, 13.957662], [2.841522, 2.841485, 5.981855], [2.841522, 2.841485, 13.957662], [2.841522, 2.841485, 21.933469], [0.0, 0.0, -0.0], [0.0, 0.0, 7.975807], [0.0, 0.0, 15.951614], [2.8415, 2.8415, 7.975807], [2.8415, 2.8415, 15.951614], [0.0, 0.0, 3.987904], [0.0, 0.0, 11.963711], [0.0, 0.0, 19.939518], [2.8415, 2.8415, 3.987904], [2.8415, 2.8415, 11.963711], [2.8415, 2.8415, 19.939518], [2.841485, 5.682999, 1.993952], [2.841485, 5.682999, 9.969759], [2.841485, 5.682999, 17.945566], [1.5e-05, 2.841499, 1.993952], [1.5e-05, 2.841499, 9.969759], [1.5e-05, 2.841499, 17.945566], [2.841515, 1e-06, 5.981855], [2.841515, 1e-06, 13.957662], [5.682985, 2.841501, 5.981855], [5.682985, 2.841501, 13.957662], [5.682985, 2.841501, 21.933469], [1.4203, 1.421208, 23.740248], [1.4203, 1.421208, 31.472421], [1.4203, 1.421208, 39.204594], [4.2618, 1.420292, 23.992778], [4.2618, 1.420292, 31.724951], [4.2618, 1.420292, 39.457124], [4.2618, 1.420292, 0.126265], [1.4212, 4.262708, 23.740248], [1.4212, 4.262708, 31.472421], [1.4212, 4.262708, 39.204594], [4.2627, 4.261792, 23.992778], [4.2627, 4.261792, 31.724951], [4.2627, 4.261792, 39.457124], [4.2627, 4.261792, 0.126265], [0.159781, 5.682914, 25.799556], [0.159781, 5.682914, 33.531729], [0.159781, 5.682914, 41.263902], [2.681719, 2.841414, 25.799556], [2.681719, 2.841414, 33.531729], [2.681719, 2.841414, 41.263902], [1.4203, 1.421208, 27.858864], [1.4203, 1.421208, 35.591037], [1.4203, 1.421208, 43.32321], [4.2618, 1.420292, 27.606335], [4.2618, 1.420292, 35.338508], [4.2618, 1.420292, 43.070681], [1.4212, 4.262708, 27.858864], [1.4212, 4.262708, 35.591037], [1.4212, 4.262708, 43.32321], [4.2627, 4.261792, 27.606335], [4.2627, 4.261792, 35.338508], [4.2627, 4.261792, 43.070681], [5.523219, 8.6e-05, 21.93347], [5.523219, 8.6e-05, 29.665643], [5.523219, 8.6e-05, 37.397816], [5.523219, 8.6e-05, 45.129989], [3.001281, 2.841586, 29.665643], [3.001281, 2.841586, 37.397816], [3.001281, 2.841586, 45.129989], [0.0, 0.0, 23.866513], [0.0, 0.0, 31.598686], [0.0, 0.0, 39.330859], [2.8415, 2.8415, 23.866513], [2.8415, 2.8415, 31.598686], [2.8415, 2.8415, 39.330859], [2.8415, 2.8415, 0.0], [0.0, 0.0, 27.732599], [0.0, 0.0, 35.464772], [0.0, 0.0, 43.196945], [2.8415, 2.8415, 27.732599], [2.8415, 2.8415, 35.464772], [2.8415, 2.8415, 43.196945], [2.873132, 0.000164, 25.799556], [2.873132, 0.000164, 33.531729], [2.873132, 0.000164, 41.263902], [5.651368, 2.841664, 25.799556], [5.651368, 2.841664, 33.531729], [5.651368, 2.841664, 41.263902], [2.809868, 5.682836, 21.93347], [2.809868, 5.682836, 29.665643], [2.809868, 5.682836, 37.397816], [2.809868, 5.682836, 45.129989], [0.031632, 2.841336, 29.665643], [0.031632, 2.841336, 37.397816], [0.031632, 2.841336, 45.129989]]}, "structure_after_relaxing_A": {"symbols": ["O", "O", "O", "O", "O", "O", "O", "O", "O", "O", "O", "O", "O", "O", "O", "O", "O", "O", "O", "O", "O", "O", "O", "O", "O", "O", "O", "O", "O", "O", "O", "O", "O", "Nb", "Nb", "Nb", "Nb", "Nb", "Nb", "Nb", "Nb", "Nb", "Nb", "Nb", "K", "K", "K", "K", "K", "K", "K", "K", "K", "K", "K", "O", "O", "O", "O", "O", "O", "O", "O", "O", "O", "O", "O", "O", "O", "O", "O", "O", "O", "O", "O", "O", "O", "O", "O", "O", "O", "O", "O", "O", "O", "O", "O", "O", "O", "O", "O", "O", "O", "O", "Ti", "Ti", "Ti", "Ti", "Ti", "Ti", "Ti", "Ti", "Ti", "Ti", "Ti", "Ti", "Ti", "Pb", "Pb", "Pb", "Pb", "Pb", "Pb", "Pb", "Pb", "Pb", "Pb", "Pb", "Pb", "Pb"], "cell": [[5.683, 0.0, 0.0], [0.0, 5.683, 0.0], [0.0, 0.0, 47.063032]], "positions": [[1.359958, 1.424826, 47.060368], [1.420755, 1.420757, 7.975786], [1.459535, 1.424825, 15.947696], [4.262255, 1.420743, 7.975828], [4.302388, 1.415115, 15.947372], [1.365887, 4.261943, 47.065553], [1.420745, 4.262257, 7.975786], [1.459836, 4.256703, 15.947556], [4.262245, 4.262243, 7.975828], [4.302175, 4.266889, 15.947558], [-0.002487, 0.000133, 2.018193], [2.2e-05, 1.5e-05, 9.969759], [0.010142, -0.000457, 17.935537], [2.85442, 2.841812, 2.015844], [2.841478, 2.841515, 9.969759], [2.852889, 2.840919, 17.93349], [1.452536, 1.423569, 3.999059], [1.420755, 1.420757, 11.963731], [1.402608, 1.412139, 19.925374], [4.300769, 1.412049, 4.008669], [4.262255, 1.420743, 11.96369], [4.23714, 1.416041, 19.924456], [1.45204, 4.25873, 3.998789], [1.420745, 4.262257, 11.963731], [1.402508, 4.268622, 19.924851], [4.300461, 4.272395, 4.006723], [4.262245, 4.262243, 11.96369], [4.236522, 4.2654, 19.924655], [5.703151, 5.683069, 5.9917], [5.682978, 5.682985, 13.957662], [2.856196, 2.841929, 5.992309], [2.841522, 2.841485, 13.957662], [2.850879, 2.841333, 21.888269], [0.131462, -0.000952, 0.088434], [0.0, 0.0, 7.975807], [-0.131863, 0.00105, 15.944484], [2.8415, 2.8415, 7.975807], [2.709515, 2.842294, 15.948735], [-0.137213, 0.00185, 4.03346], [0.0, 0.0, 11.963711], [0.108175, -0.001563, 19.922807], [2.701952, 2.843088, 3.972364], [2.8415, 2.8415, 11.963711], [2.964311, 2.83995, 19.929655], [2.845977, 5.688034, 2.008681], [2.841485, 5.682999, 9.969759], [2.838104, 5.681649, 17.934522], [-0.005065, 2.844179, 2.011094], [1.5e-05, 2.841499, 9.969759], [0.00157, 2.841718, 17.934843], [2.807505, 0.000554, 6.003145], [2.841515, 1e-06, 13.957662], [5.652852, 2.842294, 6.003658], [5.682985, 2.841501, 13.957662], [5.674728, 2.839819, 21.941667], [1.528049, 1.399486, 23.837012], [1.4203, 1.421208, 31.472421], [1.338734, 1.418675, 39.245892], [4.309784, 1.395193, 23.87823], [4.2618, 1.420292, 31.724951], [4.187843, 1.420655, 39.400575], [4.195253, 1.422797, 0.002433], [1.52806, 4.283185, 23.836653], [1.4212, 4.262708, 31.472421], [1.338351, 4.265615, 39.243663], [4.31087, 4.285261, 23.877029], [4.2627, 4.261792, 31.724951], [4.185259, 4.267142, 39.402767], [4.198837, 4.258539, 0.005108], [0.156244, 5.682913, 25.788734], [0.159781, 5.682914, 33.531729], [-0.082372, 5.689651, 41.266074], [2.929834, 2.842524, 25.796315], [2.681719, 2.841414, 33.531729], [2.665727, 2.842838, 41.274397], [1.503751, 1.420769, 27.790474], [1.4203, 1.421208, 35.591037], [1.321025, 1.430638, 43.226479], [4.350453, 1.433645, 27.679478], [4.2618, 1.420292, 35.338508], [4.16724, 1.41299, 43.185252], [1.504113, 4.262586, 27.792077], [1.4212, 4.262708, 35.591037], [1.323323, 4.252889, 43.22517], [4.350416, 4.249612, 27.68098], [4.2627, 4.261792, 35.338508], [4.169342, 4.274378, 43.181364], [5.738224, -0.000471, 21.897759], [5.665618, -0.000382, 29.663202], [5.523219, 8.6e-05, 37.397816], [5.537138, -0.001487, 45.133312], [3.030546, 2.839637, 29.66622], [3.001281, 2.841586, 37.397816], [2.726411, 2.842165, 45.145943], [-0.182368, -0.000712, 23.858053], [0.0, 0.0, 31.598686], [0.129139, -0.003153, 39.312127], [2.688281, 2.841527, 23.852974], [2.8415, 2.8415, 31.598686], [3.009058, 2.839333, 39.341771], [3.020661, 2.844817, 0.082176], [-0.184868, -0.000732, 27.724292], [0.0, 0.0, 35.464772], [0.171318, -0.007298, 43.188343], [2.681914, 2.841103, 27.73967], [2.8415, 2.8415, 35.464772], [3.011617, 2.840505, 43.223911], [2.552131, -0.001207, 25.803828], [2.873132, 0.000164, 33.531729], [3.137428, -0.007878, 41.267797], [5.372149, 2.840319, 25.777572], [5.651368, 2.841664, 33.531729], [5.967078, 2.824056, 41.271907], [2.707171, 5.68178, 22.097769], [2.604744, 5.685317, 29.685522], [2.809868, 5.682836, 37.397816], [3.113135, 5.688251, 45.137498], [-0.170503, 2.843426, 29.656187], [0.031632, 2.841336, 37.397816], [0.305421, 2.833803, 45.131929]]}}, "run_times": ["r²SCAN relaxation of a strained layer in the DFT code, 4 runs (20 atoms): 21 to 68 s each on 16 vCPUs (AMD EPYC, Intel Xeon).", "r²SCAN bands and permittivity of a strained layer in the DFT code, 2 runs (20 atoms): 89 to 143 s each on 16 vCPUs (AMD EPYC, Intel Xeon).", "r²SCAN, HSE06, dielectric-dependent hybrid and spin–orbit levels of a strained layer in the DFT code, 2 runs (20 atoms): 98 to 284 s each on 16 vCPUs (Intel Xeon).", "r²SCAN relaxation of the superlattice (120 atoms): 361 s on 16 vCPUs (Intel Xeon)."]}